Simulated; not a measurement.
{"property": "adsorption energy", "adsorbate": "MeOH", "adsorbate_name": "methanol", "adsorbate_formula": "CH4O", "surface": "bare α-Al₂O₃(0001)", "series": ["Adsorption of water and the alcohols, ROH, on bare α-Al₂O₃(0001), changing the group R", "Adsorption of MeOH on bare oxides, changing the oxide", "Adsorption of MeOH on bare Al₂O₃, changing its form and face", "Adsorption of MeOH on α-Al₂O₃(0001), changing how the surface is ended"], "definition": "The energy of the slab with one adsorbate, less those of the relaxed clean slab and the free adsorbate, so that a negative one means binding. It has no zero-point, thermal or spin–orbit term.", "method": "Plane-wave PAW DFT, with a dipole correction and Gaussian smearing of 0.01 eV, extrapolated to none. r²SCAN+rVV10 relaxed the slabs at a cutoff of 570 eV with the Γ point. rev-vdW-DF2, RPBE-D3, HSE06-D3 and ωB97M-V are self-consistent single points on those structures, at 510 eV (570 for ωB97M-V). D3 is the dftd3 library's, with zero damping for RPBE and Becke–Johnson damping for HSE06. The free adsorbate is in a box, at Γ. The DFT code's cutoffs are the middle of a smooth edge, and its single points have its search for lower electronic states. The slab's runs have no spin, and that with the adsorbate was tested for a magnetic state.", "slab": "The slab was cut from the bulk crystal, with 4 Al–O₃–Al layers, of which the lowest is held. Its back is bare and relaxed. Its cell has 56 Al and 84 O, and one adsorbate on one side, which is 0.73 per nm².", "search": "The learned potential PET-MAD with D3 proposed poses from 80 starts and 48 further moves. DFT took a few steps in 10 trials, and went on to relax 4. The search was for the whole molecule, and didn't look for its reactions, whose products may lie much lower. Starts were put in contact, so a barrier may lie between the gas and a structure here.", "known_errors": "Against 25 measured energies of small molecules on bare MgO, TiO₂ and ZnO, r²SCAN+rVV10 passed our check. It missed them by 0.12 eV on average (20% of their mean), always binding too strongly, and changes between like cases by 0.08 eV (23%). The other methods' errors in the energies were 9% in rev-vdW-DF2, 17% in RPBE-D3, 24% in HSE06-D3 and 19% in ωB97M-V. In 76 adsorptions of molecules on silicon and, less often, its oxide and nitride, mostly weak ones, the mean differences from our values corrected to CCSD(T) were 8% (0.05 eV) for r²SCAN+rVV10, 10% for rev-vdW-DF2, 12% for ωB97M-V, 15% for RPBE-D3 and 17% for HSE06-D3. In 70 random cases, two searches that were at least as thorough as this one differed by over 0.05 eV in five (by up to 1.2 eV, or about 50%), and in a sixth only one of them found a minimum with the molecule whole. So a lower structure is missed in a few per cent or more. In 25 cases, 1.3 to 2 times the area moved the energy by 0.02 eV on average (1%), and 0.19 at most. In 27 cases on nine crystalline faces, a slab half as thick again moved it by 0.01 eV on average (1%) and 0.08 at most, but on rutile TiO₂(110) the thickness moved it by up to 0.3 eV (12%).", "adsorption_energy_eV": {"r²SCAN+rVV10": -1.62, "rev-vdW-DF2": -1.46, "RPBE-D3": -1.37, "HSE06-D3": -1.6, "ωB97M-V": -1.61}, "agreement": "The 5 functionals agree on the sign. They span 0.25 eV, or 15% of r²SCAN+rVV10's value.", "log10_of_the_desorption_rate_per_s": {"about": "Only an estimate, which takes the binding energy for the barrier. Its prefactor of 1e15 per second is assumed, and could be off by two or three powers of ten. Each 0.1 eV of error in the energy is about another, and r²SCAN+rVV10 mostly binds too strongly, so the true rate is probably higher, and may lie outside the range. A reaction may come first.", "150 °C": {"r²SCAN+rVV10": -4, "range_over_the_functionals": [-4, -1]}, "300 °C": {"r²SCAN+rVV10": 1, "range_over_the_functionals": [1, 3]}}, "in_r²SCAN+rVV10": {"geometry": {"about": "A bond here is a distance within 0.4 Å of the sum of two covalent radii, or 0.3 Å with H.", "binding": "Its O is bonded to 1 Al of the surface.", "bonds_to_the_surface": {"adsorbate O (which had bonds to 1 C and 1 H) to surface Al (which had bonds to 3 O)": {"ang": [1.9], "bond_index_ICOBI": [0.38]}}, "height_of_its_lowest_O_over_the_outermost_Al_and_O_ang": 2.23, "its_most_changed_bonds_free_and_adsorbed_ang": {"C–O": [[1.42, 1.457]], "O–H": [[0.96, 0.97]], "C–H": [[1.095, 1.088], [1.095, 1.089], [1.088, 1.086]]}, "angles_free_and_adsorbed_deg": {"at its bonded O": [[108.1], [109.9]]}, "largest_move_in_the_slab_but_for_H_ang": {"Al": 0.28}, "shortest_distance_to_its_periodic_images_ang": 9.8}, "parts_of_the_energy_eV": {"straining_the_slab": 0.26, "straining_the_adsorbate": 0.04, "joining_the_two_in_those_shapes": -1.92}, "rVV10's_term_within_the_whole_eV": -0.17, "bader_charges_e": {"net_on_the_adsorbate's_atoms": 0.01, "at_its_closest_bonds_before_and_after": {"adsorbate O (which had bonds to 1 C and 1 H)": [-1.11, -1.24], "surface Al (which had bonds to 3 O)": [2.55, 2.58]}}, "dipole_of_the_free_adsorbate_debye": 1.6, "shift_of_the_vacuum_level_on_adsorption_eV": -0.54, "vibrations": {"about": "Harmonic and unscaled. The slab is fixed but for atoms bonded to the adsorbate (unless 6.5 or more times as heavy as their partner), so some modes are partly the slab's. The zero-point change is with all of it fixed. The adsorbed list has only modes with over 12% of their kinetic energy on the adsorbate. Modes against the surface are rough, and those under 100 cm⁻¹ aren't listed.", "free_per_cm": [3829, 3113, 3035, 2982, 1507, 1494, 1472, 1373, 1172, 1082, 1041, 301], "adsorbed_per_cm": [3697, 3167, 3140, 3046, 1496, 1483, 1472, 1360, 1181, 1110, 985, 681, 557, 491, 297, 205, 176], "change_of_zero_point_energy_on_adsorption_eV": 0.08}, "structure": {"about": "In Å, from the slab's nearest atom, with z along the outward normal.", "cell_ang": [[12.576, 0.0, 0.0], [-6.288, 10.891, 0.0], [0.0, 0.0, 24.0]], "adsorbate": ["C 1.48 -0.18 2.48", "O 0.30 0.38 1.84", "H 2.38 0.23 2.01", "H 1.44 0.05 3.54", "H 1.45 -1.25 2.31", "H 0.36 1.35 1.82"], "nearest_atoms_of_the_slab": ["Al 0.00 0.00 0.00", "O -0.28 1.64 -0.44", "O 1.54 -0.59 -0.46", "O 2.28 2.03 -0.39", "O 4.19 0.10 -0.42", "O -1.28 -1.05 -0.42", "Al 2.67 0.51 -1.29", "O 0.62 -3.01 -0.41", "O 3.18 -2.62 -0.42", "O 0.67 4.07 -0.41", "Al 0.88 2.57 -1.57", "Al 4.49 -1.56 -0.35", "Al -1.79 2.06 -1.29"]}}, "orbital_levels_from_the_vacuum_eV": {"about": "A thin slab's edges differ from a thick crystal's, and may be those of either face. An empty level within 1.2 eV of the vacuum is left out.", "r²SCAN+rVV10": {"clean_slab_over_the_whole_zone": {"highest_filled": -6.63, "lowest_empty": -1.29}, "free_adsorbate": {"highest_filled": -6.6}, "with_the_adsorbate_on_the_mesh": {"highest_filled": -6.07, "shares_of_those_on_the_adsorbate": [0.0]}}, "HSE06": {"clean_slab_over_the_whole_zone": {"highest_filled": -7.37}, "free_adsorbate": {"highest_filled": -7.58}, "with_the_adsorbate_on_the_mesh": {"highest_filled": -6.81, "shares_of_those_on_the_adsorbate": [0.0]}}}, "runs_below": "They are those on the slab with its adsorbate, and any that ran out of memory. The references' had like inputs, and are left out with their warnings. The first steps were stopped after six on purpose, which the DFT code can call a failure.", "run_times": ["search for poses with the learned potential PET-MAD-S 1.6.0 and D3 (146 atoms): 2,211 s on 16 vCPUs (AMD EPYC).", "r²SCAN+rVV10 first steps from several poses in the DFT code, 3 runs (146 atoms): 100 to 413 s each on 8 vCPUs (AMD EPYC).", "r²SCAN+rVV10 relaxation, 4 runs (146 atoms): 109 to 264 s each on 8 vCPUs (AMD EPYC).", "r²SCAN+rVV10 forces at displaced structures, for vibrations, in the DFT code (146 atoms): 1,339 s on 8 vCPUs (AMD EPYC).", "r²SCAN+rVV10 single point, 2 runs (146 atoms): 105 to 234 s each on 8 vCPUs (AMD EPYC).", "rev-vdW-DF2 and RPBE single points (146 atoms): 41 s on 8 vCPUs (AMD EPYC).", "HSE06 single point (146 atoms): 14 s on one H200.", "ωB97M-V single point (146 atoms): 27 s on one H200."]}